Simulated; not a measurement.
{"formula": "Mg4PtAg3", "space_group": "P4/mmm", "property": "plasma frequency and Fermi velocity", "method": {"name": "r²SCAN", "program": "The DFT code and BoltzTraP2 26.3.1", "known_error": "In our tests on 28 metals, its plasma frequencies missed the measured ones by 13% in the median and were mostly too high, most of all in the magnets Fe and FeSn, at 1.7 and 2.6 times the measured."}, "notes": ["BoltzTraP2 interpolated the bands from 904 irreducible k-points. The sums over the Fermi surface are at 300 K, without spin–orbit coupling. The plasma frequency is Drude's, unscreened. All electrons are taken to have one mean free path λ, which isn't calculated. Correlations that make electrons heavier are left out."], "values": {"plasma_frequency_eV": 7.51, "rms_fermi_velocity_1e5_m_per_s": 11.3, "resistivity_times_mean_free_path_1e-16_ohm_m2": 10.2, "lowest_plasma_frequency_eV": 7.35, "highest_plasma_frequency_eV": 7.59, "resistivity_times_mean_free_path_along_best_axis_1e-16_ohm_m2": 9.96, "resistivity_times_mean_free_path_along_worst_axis_1e-16_ohm_m2": 10.7}, "structure": {"cell": {"a": 4.594, "c": 6.562}, "sites": [["Mg", "4i", 0, 0.5, 0.2394], ["Pt", "1a", 0, 0, 0], ["Ag", "1b", 0, 0, 0.5], ["Ag", "1c", 0.5, 0.5, 0], ["Ag", "1d", 0.5, 0.5, 0.5]], "relaxed_in": "r²SCAN", "starting_structure": "a calculated one from the Alexandria database"}, "ground_state": {"method": "r²SCAN", "program": "dft", "energy_above_hull_meV_per_atom": 5, "magnetic_order": "none"}, "notes_on_the_results": {"notes": ["The plasma frequency is 7.59 eV in the ab plane and 7.35 along c, with a root mean square of 7.51. On their own k-mesh, these sums have 0.29 states per eV and atom at the Fermi level.", "The resistivity times λ is 9.96 × 10⁻¹⁶ Ω m² in the ab plane and 10.7 along c, with a harmonic mean of 10.2."]}, "run_times": {"this_property": ["r²SCAN single point with band energies, 2 runs (8 atoms, 288 k-points): 12 s (bands at 60 k-points) and 18 s (bands at 144 k-points) on 4 vCPUs (AMD EPYC).", "r²SCAN single point with band energies, 5 runs (8 atoms, 288 k-points): from 8 s to 14 s (both of those: bands at 320 k-points) on 16 vCPUs (AMD EPYC), summing to 54 s.", "BoltzTraP2, band interpolation and Boltzmann transport, 4 runs (8 atoms, 6 bands): from 10 s (144 irreducible k-points) to 24 s (904 irreducible k-points) on 4 vCPUs (AMD EPYC), summing to 64 s.", "Together these used 21 vCPU-minutes."]}}